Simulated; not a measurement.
{"guest": "N", "face": "Ru(10-11)", "about": "N in place of Ru, from the face inwards. That bears on whether it gathers at the face of a growing film of Ru, or is buried in it. The face was cut from the crystal with a = 2.71, c = 4.28 Å.", "method": "Plane-wave PAW DFT in VASP 6.6.1, with its usual datasets at 450 eV. rev-vdW-DF2 made the structures, from the proposals of the learned potential PET-MAD. RPBE, BEEF-vdW and r²SCAN+rVV10 are single points on those, with all lengths scaled to each one's own lattice. The face is an ideal one, in a small cell with no other defect, and energies are electronic unless they say otherwise. The slab is Ru60, 10.5 Å thick with its lowest 20 atoms held, in a cell of 0.66 nm² by 24.1 Å. Its k-mesh is 3×3 for structures and 4×4 shifted for energies, which are extrapolated from a Gaussian smearing of 0.2 eV, and have a dipole correction. The slab's runs have no spin, and each state was tested for a magnet from one start in rev-vdW-DF2. Against rev-vdW-DF2's, lengths are +0.9% in RPBE, +0.8% in BEEF-vdW, -0.3% in r²SCAN+rVV10. The guest is counted from NH3 less 3/2 H2, in the gas, and the atom that it replaces from solid Ru.", "search": "One Ru atom was replaced in each of 4 of its planes. At each site, PET-MAD relaxed 32 starts up to 1.5 Å off the site, and DFT the lowest one or two that stayed within 2.4 Å of it and left the other atoms on theirs. Any structure in which whole planes of the film had slid was set aside, even if lower, since these values are for the unfaulted film. The guest may be lower between the atoms, on top of the face, or where a neighbour has filled the site, none of which is sought here, and nor is any barrier.", "known_errors": ["Our check against measurements, mostly quoted ones, had only lone atoms in pure metals, with no halogen and only two on a lattice site. It added the interstitials' zero-point energies. For the deepest H's energy against the enthalpy of solution in the bulk, in 14 cases (H), rev-vdW-DF2 was off by a mean 0.11 eV (24% of their mean size), and by 21% in the changes between them, which met our mark. The first figure is 42% in RPBE, 52% in BEEF-vdW and 23% in r²SCAN+rVV10. For the face's state against the deepest, beside the enthalpy of segregation, in 15 cases (C, S, Si and H), rev-vdW-DF2 was off by a mean 0.29 eV (23% of their mean size), and by 56% in the changes between them, which missed our mark. The first figure is 25% in RPBE, 25% in BEEF-vdW and 30% in r²SCAN+rVV10. Those on a lattice site were off by 0.70 eV (50%) and 0.75 eV (79%), against measurements that we had marked beforehand as weak.", "In random samples, the differences between a case's states and tops moved by a mean 0.01 eV (1% of their mean size) and at most 0.10 eV, in 174 cases, with two more k-points each way in rev-vdW-DF2. Lone atoms' formation energies then moved by a mean 0.01 eV (1% of their mean size) and at most 0.14 eV, in 171 cases. The Bader charges' grid wasn't tested.", "Our DFT code, a second code with its own datasets, differed on the energies between states and tops by a mean 0.02 eV (1% of their mean size) and at most 0.14 eV, in 122 cases, and in r²SCAN+rVV10 by a mean 0.02 eV (1% of their mean size) and at most 0.15 eV, in 122 cases. It didn't repeat the formation energies.", "On lattice sites, a larger slab moved those differences in rev-vdW-DF2 by a mean 0.11 eV (13% of their mean size) and at most 0.53 eV, in 18 cases, and the formation energies by a mean 0.09 eV (5% of their mean size) and at most 0.59 eV, in 20 cases.", "Between the atoms, a larger slab moved those differences in rev-vdW-DF2 by a mean 0.08 eV (4% of their mean size) and at most 0.37 eV, in 9 cases, and the formation energies by a mean 0.05 eV (4% of their mean size) and at most 0.20 eV, in 9 cases.", "With three times the starts, on the same potential, 1 of 119 states and 1 of 15 tops were new or over 0.05 eV lower."], "sites": [{"site_under_the_outermost_atoms_Å": 0.0, "the_guest_lies": "beside or over the vacancy, rather than in it", "formation_energy_eV": {"rev-vdW-DF2": 0.88, "RPBE": 1.24, "BEEF-vdW": 1.06, "r²SCAN+rVV10": 0.99, "range": "0.36 eV, 35% of their mean size", "signs": "agree"}, "energy_over_that_at_4.4_Å_eV": {"rev-vdW-DF2": -3.18, "RPBE": -3.05, "BEEF-vdW": -3.11, "r²SCAN+rVV10": -3.27, "range": "0.22 eV, 7% of their mean size", "signs": "agree"}, "in_rev-vdW-DF2": {"move_off_the_site_Å": 1.95, "height_over_the_clean_face's_outermost_atoms_Å": 0.24, "nearest_neighbours_Å": {"Ru": [1.96, 1.96, 1.99, 2.22]}, "bader_charge_e": -0.9, "largest_move_of_a_film_atom_Å": 0.08, "it_and_its_neighbours_Å": "N 0.00 0.00 0.24; Ru -1.91 -0.34 0.00; Ru 1.88 0.24 -0.24; Ru -0.34 1.90 -0.25; Ru -0.14 -0.20 -1.97"}}, {"site_under_the_outermost_atoms_Å": 0.3, "the_guest_lies": "beside or over the vacancy, rather than in it", "formation_energy_eV": {"rev-vdW-DF2": 1.17, "RPBE": 1.46, "BEEF-vdW": 1.28, "r²SCAN+rVV10": 1.27, "range": "0.29 eV, 22% of their mean size", "signs": "agree"}, "energy_over_that_at_4.4_Å_eV": {"rev-vdW-DF2": -2.9, "RPBE": -2.83, "BEEF-vdW": -2.89, "r²SCAN+rVV10": -3.0, "range": "0.17 eV, 6% of their mean size", "signs": "agree"}, "in_rev-vdW-DF2": {"move_off_the_site_Å": 2.14, "height_over_the_clean_face's_outermost_atoms_Å": 0.58, "nearest_neighbours_Å": {"Ru": [1.95, 1.96, 1.97]}, "bader_charge_e": -0.86, "largest_move_of_a_film_atom_Å": 0.15, "it_and_its_neighbours_Å": "N 0.00 0.00 0.58; Ru -1.87 -0.13 0.02; Ru 0.29 -1.85 0.00; Ru 1.74 0.40 -0.23"}}, {"site_under_the_outermost_atoms_Å": 2.3, "the_guest_lies": "beside or over the vacancy, rather than in it", "formation_energy_eV": {"rev-vdW-DF2": 3.63, "RPBE": 3.91, "BEEF-vdW": 3.76, "r²SCAN+rVV10": 3.78, "range": "0.28 eV, 7% of their mean size", "signs": "agree"}, "energy_over_that_at_4.4_Å_eV": {"rev-vdW-DF2": -0.44, "RPBE": -0.39, "BEEF-vdW": -0.41, "r²SCAN+rVV10": -0.48, "range": "0.09 eV, 21% of their mean size", "signs": "agree"}, "in_rev-vdW-DF2": {"move_off_the_site_Å": 1.31, "height_over_the_clean_face's_outermost_atoms_Å": -1.17, "nearest_neighbours_Å": {"Ru": [1.92, 1.92, 1.96, 2.04]}, "bader_charge_e": -0.84, "largest_move_of_a_film_atom_Å": 0.28, "it_and_its_neighbours_Å": "N 0.00 0.00 -1.17; Ru -1.55 0.44 -0.13; Ru 0.91 -1.34 -0.13; Ru 1.00 1.38 -0.20; Ru -1.09 -1.51 -2.00"}}, {"site_under_the_outermost_atoms_Å": 4.4, "the_guest_lies": "beside or over the vacancy, rather than in it", "formation_energy_eV": {"rev-vdW-DF2": 4.07, "RPBE": 4.3, "BEEF-vdW": 4.17, "r²SCAN+rVV10": 4.27, "range": "0.23 eV, 5% of their mean size", "signs": "agree"}, "in_rev-vdW-DF2": {"move_off_the_site_Å": 1.74, "height_over_the_clean_face's_outermost_atoms_Å": -4.15, "nearest_neighbours_Å": {"Ru": [1.97, 1.99, 1.99, 2.01, 2.05]}, "bader_charge_e": -0.95, "largest_move_of_a_film_atom_Å": 0.13, "it_and_its_neighbours_Å": "N 0.00 0.00 -4.15; Ru -0.48 1.90 -4.42; Ru -0.02 0.04 -2.16; Ru 0.23 -1.98 -4.00; Ru -0.21 -0.19 -6.14; Ru -2.02 -0.30 -3.99"}}], "run_times": ["rev-vdW-DF2 single points on a crystal at several volumes in VASP (2 atoms): 370 s on 16 vCPUs (AMD EPYC).", "RPBE single points on a crystal at several volumes in VASP (2 atoms): 45 s on 16 vCPUs (AMD EPYC).", "BEEF-vdW single points on a crystal at several volumes in VASP (2 atoms): 384 s on 16 vCPUs (AMD EPYC).", "r²SCAN+rVV10 single points on a crystal at several volumes in VASP (2 atoms): 132 s on 16 vCPUs (AMD EPYC).", "a search with the learned potential PET-MAD, 5 runs (60 atoms): 32 to 108 s each on 16 vCPUs (AMD EPYC, Intel Xeon).", "rev-vdW-DF2 relaxation of a slab in VASP, with the learned potential PET-MAD choosing the steps, 9 runs (60 atoms): 888 to 2,750 s each on 16 vCPUs (AMD EPYC, Intel Xeon).", "rev-vdW-DF2 single point on a slab in VASP, with Bader's charges by critic2, 6 runs (60 atoms): 1,042 to 1,239 s each on 16 vCPUs (AMD EPYC, Intel Xeon).", "RPBE, BEEF-vdW and r²SCAN+rVV10 single points on a slab in VASP, 5 runs (60 atoms): 4,158 to 7,713 s each on 16 vCPUs (AMD EPYC, Intel Xeon).", "rev-vdW-DF2 test for spin in VASP, 5 runs (60 atoms): 2,052 to 4,196 s each on 16 vCPUs (AMD EPYC, Intel Xeon).", "rev-vdW-DF2 relaxation of a molecule, and its single points in four functionals, in VASP, 2 runs (2 to 4 atoms): 132 to 197 s each on 16 vCPUs (AMD EPYC, Intel Xeon)."]}